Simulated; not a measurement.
{"film": "amorphous In–Ga oxide (In:Ga = 2:1)", "defect": "one added H", "method": "Plane-wave PAW DFT in VASP 6.6.1, with the potentials In_d, Ga_d_GW, Zn, O and H, at 450 eV, in a periodic amorphous cell of about 72 metal atoms, made self-consistent at the one k-point (¼, ¼, ¼). Each run begins with a rough one in PBEsol, which in a charged cell gives a BRMIX warning, as it starts from neutral atoms. Every run is a single point at a structure that r²SCAN relaxed in our DFT code, in a cell that a learned potential had quenched. A defect's structure is a minimum from a search about one site. It needn't be the lowest there, nor its charge the stable one. The cell has one defect for about 100 O, and a uniform background cancels any charge. Its O are matched to the perfect film's by the least movement, which also names any vacant site, and a distance from the defect is from the nearest of that site and its H. r²SCAN and LAK are meta-GGAs, and HSE06 is a screened hybrid. A shift is a core electron's binding energy, as XPS sees it, less its element's mean in the perfect cell. An initial-state shift has no hole, and is that of the depth of r²SCAN's 1s level, for the metals too. A shift with the hole comes from the cost in total energy of taking an electron from one atom's O 1s, In 3d, Ga 2p or Zn 2p shell and out of the cell, while the valence electrons relax, without spin, and the atoms and the other core electrons are held. That cost less the 1s level's depth is set against its mean over eight O, or two atoms of that metal, drawn at random from the perfect cell, and the difference is added to the initial-state shift. A defect's cell is aligned with the perfect one on the levels of the half of the atoms that lie furthest from the defect. The atoms described are any hydroxyl's O, the nearest metal to any H on metal and, where electrons are trapped, the nearby metal or pair of metals whose spheres gain most s electrons in r²SCAN. Beside an H, those must also match the metals that hold the electrons in our DFT code. If that leaves no O or no metal, the most changed one is added, which is that within 4 Å whose 1s level the defect moves most, up or down. In, Ga and Zn count as bonded to O within 2.65, 2.35 and 2.5 Å, and to H within 2.45, 2.2 and 2.25, and H to O within 1.3.", "film's_making": "The film is modelled by 8 cubic, periodic and stoichiometric cells of 180 atoms, with no surface and no hydrogen of their own. A learned potential cooled each from a melt, at 10 K/ps from 1,900 to 700 K, at no pressure. r²SCAN relaxed the cells to zero pressure, though a cube keeps a shear stress of about 1 GPa, and aged them: it put a vacancy (neutral, and +2) or a proton at each O, or a hydride beside each metal atom, relaxed, undid that and relaxed again, and kept any form that was over 0.04 eV lower with no O–O or metal–metal bond. A wider search can still find lower ones. A sputtered or ALD film isn't made so, and its structure may differ.", "known_errors": "An initial-state shift can have the wrong sign beside a defect: in our first 450 or so defects, r²SCAN's hole added 0.4 to 1.0 eV at a hydroxyl, and took 0.3 to 1.0 eV from a metal with trapped electrons, 0.2 ± 0.1 from a hydride's metal and 0.1 ± 0.2 from an O beside a vacancy. Beside a charged defect that was alone, with no free carriers, the shifts would be roughly 0.2 eV higher for each positive charge and lower for each negative one, which can be 100% of them, and that isn't added. The few drawn atoms leave the zero of the shifts with a hole unsure by about 0.04 eV, or 8% of a shift of 0.5 eV. In five defects' cells, a cutoff of 600 eV or four k-points moved r²SCAN's shifts by at most 0.01 eV, or 2% of their mean size. Between gases, such shifts were within about 5% of those of PySCF with all electrons, though each metal had only two or three gases. No larger cell was tried, and no second code has repeated a film.", "lab_check": "Against hydroxyls' measured O 1s shifts in eight crystalline hydroxides and oxyhydroxides, r²SCAN's were 14% (0.16 eV) off on average, mostly too small, which passes our bar of 25%. LAK's and HSE06's were 12% off. In amorphous InGaZnO₄, ZnGa₂O₄ and ZnAl₂O₄, seven separations of O 1s from a metal's line, less the same in that metal's own oxide, were 92% (0.23 eV) off in r²SCAN, which misses that bar, though the sources themselves scatter by 0.1 to 0.3 eV. The shifts of metal–metal bonds in GaSe and InSe had the right sign and were 33% too small, but are too few for a test. No shift at a vacancy or a hydride was checked.", "series": "XPS shifts: added H atoms in amorphous In–Ga oxide (In:Ga = 2:1)", "cell": {"name": "cell 8, site 99", "atoms_with_no_defect": "In48 Ga24 O108", "side_Å": 13.11, "film's_density_g/cm³": 6.44}, "charge": "+1", "hydrogen_is": "a hydroxyl", "atoms_within_4_Å_of_the_defect_or_described_below,_by_their_numbers_in_this_cell,_xyz_in_Å": "H 180: 0.00 0.00 0.00; O 128: 0.09 0.74 0.62; O 123: -1.10 -1.84 -0.58; O 127: 1.80 0.61 -1.57; In 16: 0.14 -0.29 2.52; In 43: 1.38 2.25 -0.20; In 13: -0.19 -1.34 -2.43; O 99: 0.86 -2.06 1.73; O 121: 1.42 -2.24 -1.20; Ga 60: 2.65 -0.85 -0.90; O 86: -1.95 -0.41 2.18; In 2: -2.75 -1.19 0.35; In 18: -2.09 1.62 -1.48; O 129: -3.01 0.93 0.25; O 77: -1.94 -0.13 -2.54; O 109: -0.39 2.97 -1.27; Ga 58: -2.25 1.60 1.82; In 27: 0.04 -3.30 0.26; O 105: -0.73 1.68 3.09; O 94: 3.42 -1.09 0.73; O 177: 2.09 0.19 3.21; O 140: 3.39 1.72 1.00", "about_this_form": ["The film doesn't go back once this defect is undone, so its changes include a lasting rearrangement."], "atoms": [{"line": "O 1s of atom 128", "is": "a hydroxyl's O", "neighbours_(and_how_many_O_each_metal_has)": "In at 2.15 Å (6 O), In at 2.16 Å (6 O); H at 0.969 Å", "from_the_defect_Å": 0.97, "in_the_perfect_film": "Ga at 1.87 Å (5 O), In at 2.07 Å (6 O), In at 2.07 Å (5 O)", "moved_from_there_Å": 0.64, "initial-state_shift_in_r²SCAN_eV": 0.81, "of_which_the_change_from_the_perfect_film_eV": 0.93, "shift_with_the_hole_eV": {"r²SCAN": 1.53, "LAK": 1.71, "HSE06": 1.54}}, {"line": "In 3d of atom 18", "is": "the most changed metal within 4 Å", "neighbours": "O at 2.06, 2.08, 2.10, 2.18 and 2.18 Å; nearest metal Ga at 3.01 Å", "from_the_defect_Å": 3.03, "in_the_perfect_film": "O at 2.05, 2.07, 2.10, 2.18, 2.21 and 2.52 Å; nearest metal Ga at 2.97 Å", "moved_from_there_Å": 0.17, "initial-state_shift_in_r²SCAN_eV": -0.3, "of_which_the_change_from_the_perfect_film_eV": 0.16, "shift_with_the_hole_eV": {"r²SCAN": -0.21, "LAK": -0.24, "HSE06": -0.26}}], "other_atoms_within_4_Å": {"columns": "the atom (and its neighbours), its distance from the defect in Å, its initial-state shift in r²SCAN, and the change in that from the perfect film, in eV", "rows": ["O 123 (In3) 2.22 -0.03 0.20", "O 127 (In2Ga, was In3Ga) 2.47 0.43 0.32", "In 16 (6 O) 2.54 -0.34 0.06", "In 43 (6 O, was 5 O) 2.65 -0.16 0.00", "In 13 (5 O, was 6 O) 2.78 0.09 0.09", "O 99 (In2Ga, was In2Ga2) 2.83 -0.17 -0.49", "O 121 (In2Ga2) 2.91 0.46 0.07", "Ga 60 (4 O, was 5 O) 2.92 0.12 0.03", "O 86 (In3Ga) 2.96 -0.03 0.03", "In 2 (5 O) 3.01 -0.27 -0.11", "O 129 (In2Ga) 3.16 -0.05 -0.04", "O 77 (In2Ga) 3.20 -0.46 0.08", "O 109 (In4) 3.26 0.05 -0.05", "Ga 58 (5 O) 3.31 -0.03 -0.03", "In 27 (6 O) 3.31 -0.15 -0.06", "O 105 (In3Ga) 3.59 0.21 -0.13", "O 94 (InGa2) 3.67 0.16 0.00", "O 177 (InGa2) 3.84 0.11 0.05", "O 140 (In2Ga) 3.93 0.18 0.18"]}, "initial-state_shifts_in_r²SCAN_of_the_cell's_107_O_other_than_a_hydroxyl's": {"mean_change_from_the_perfect_film_of_the_12_within_4_Å_eV": 0.02, "greatest_eV": {"here": 0.85, "at_the_same_sites_in_the_perfect_film": 0.8}, "number_over_+0.8_eV": {"here": 1, "at_the_same_sites_in_the_perfect_film": 1}}, "rough_addition_to_the_shifts_beside_the_defect_if_it_were_alone,_with_no_background_or_free_carriers,_as_a_point_charge_in_the_film's_calculated_static_permittivity_eV": 0.17, "mean_seconds_for_one_hole_on_16_vCPUs,_with_the_last_two_starting_from_r²SCAN's_orbitals": {"the start in PBEsol": 194, "r²SCAN": 315, "LAK": 442, "HSE06": 1728}, "run_times": ["r²SCAN ground state, with core levels and field gradients, in VASP, 2 runs (180 to 181 atoms): 670 to 782 s each on 16 vCPUs (AMD EPYC, Intel Xeon).", "single points with a core hole in r²SCAN, then LAK, then HSE06, in VASP, 2 runs (181 atoms): 2,590 to 2,772 s each on 16 vCPUs (Intel Xeon).", "LAK ground state, with core levels and field gradients, in VASP (181 atoms): 551 s on 16 vCPUs (AMD EPYC).", "HSE06 ground state, with core levels and field gradients, in VASP (181 atoms): 3,301 s on 16 vCPUs (Intel Xeon)."]}